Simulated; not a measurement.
{"formula": "WNi4Pt5", "space_group": "P4/mmm", "property": "magnetocrystalline anisotropy and orbital moments", "method": {"name": "r²SCAN with spin–orbit coupling, in the projected form, by second variation, summed by tetrahedra", "program": "dft", "known_error": "On 20 ferromagnetic metals in our tests, given their measured structures and orders, it had the measured easy direction for 16 and the anisotropy constant within a factor of two for 10, but another order can reverse its sign. r²SCAN has no unique form for spins that can tilt. On 60 random magnets with small cells, in the DFT code but with smearing, older PAW data and coarser k-meshes, the spin–orbit part in its multicollinear form, which we trust less, differed from the projected form's by a median of 21%, and had the other sign for 6. In the projected form, second variation came within 10% of self-consistent runs for 56 of the 58 of those that had both."}, "notes": ["These values belong to the calculated collinear order, which may well not be the real one, and another order would have others.", "With so heavy an element, second variation can be a third off a self-consistent result.", "The anisotropy is for 0 K, and includes the dipolar energy. We haven't tested the orbital moments against measurements.", "The remaining notes are on the crystal's structure and ground state.", "r²SCAN can give a metal moments that are too large, or that the real one lacks, and can choose the wrong order."], "caution": "The crystal's structure or ground state is in some doubt; see the notes after the results.", "structure": {"cell": {"a": 2.727, "c": 18.241}, "sites": [["W", "1a", 0, 0, 0], ["Ni", "2g", 0, 0, 0.2101], ["Ni", "2g", 0, 0, 0.4026], ["Pt", "1d", 0.5, 0.5, 0.5], ["Pt", "2h", 0.5, 0.5, 0.1076], ["Pt", "2h", 0.5, 0.5, 0.306]], "relaxed_in": "r²SCAN", "starting_structure": "a calculated one from the Alexandria database"}, "values": {"anisotropy_constant_MJ_per_m3": 1.29, "anisotropy_energy_meV_per_magnetic_atom": 0.27, "easy_axis": "c", "direction_is_clear_of_the_k_point_error": true, "orbital_moments_μB": {"spins along c": {"Ni1": 0.075, "Ni2": 0.044, "Pt1": 0.087, "Pt2": 0.023, "Pt3": 0.096}, "spins along a": {"Ni1": 0.027, "Ni2": 0.014, "Pt1": 0.105, "Pt2": 0.025, "Pt3": 0.119}}}, "ground_state": {"method": "r²SCAN", "program": "dft", "energy_above_hull_meV_per_atom": 48, "magnetic_order": "antiferromagnetic", "kind_of_order_is_decided_in_this_method": false}, "notes_on_the_results": {"notes": ["In the calculated order, spins are parallel out to 7.57 Å, and opposed in all of the Ni1–Ni1 pairs at 7.66 Å and in none at 7.71 Å. An element's sites are numbered as they come in the structure. The real crystal's pattern can be another.", "Spin–orbit coupling is added to the collinear state by second variation. In r²SCAN the spin moments within atomic spheres are Ni1 ±0.89, Ni2 ±0.98, Pt1 ±0.37, Pt2 ±0.13, Pt3 ±0.39 μB. The magnetic atoms are taken to be those of Ni1 and Ni2.", "The easy axis is c. Spins at right angles to it, along a, cost 0.274 meV per magnetic atom more, so K = 1.29 MJ/m³, to within about 0.05 from the k-points and how they are summed. Within the plane, a is easier than [110] by 0.036 meV per magnetic atom.", "In meV per magnetic atom, the energy along a less that along c is made of +0.298 from spin–orbit coupling in second variation with smearing, −0.005 from removing the smearing and −0.020 from the dipolar fields between the atoms (without a sample's shape). Half the change in each element's spin–orbit energy is W +0.023, Ni +0.429, Pt −0.240. That splits what two elements cause together equally between them, and would add up to the first part if second order were exact.", "Orbital moments are means over a site's atoms, projected on orthogonalised (Löwdin) atomic orbitals, in second variation, and positive where parallel to the atom's spin.", "The dipolar part is summed over the spin density of the run without spin–orbit coupling. It leaves out each atom's field on itself, taking an atom to be all the points that lie nearest to it.", "In its projected form, r²SCAN sees the spin density only along the direction that is being tested, so a tilt of the spins away from that direction has no exchange field.", "The finest k-mesh has 5,292 points. The directions' energies are summed on it by tetrahedra, which have no smearing but converge more slowly with the k-mesh. The density, the spin and orbital moments and the elements' shares have a Gaussian smearing of 0.1 eV. The PAW data and the cutoff, of 627 eV, are the defaults of the DFT code.", "The remaining notes are on the crystal's structure and ground state.", "The magnetic order is undecided, since the lowest states are too close to rank with confidence."]}, "run_times": {"this_property": ["r²SCAN single point (20 atoms, 196 k-points, spin-polarised): 89 s on 8 vCPUs (Intel Xeon).", "NumPy and SciPy, dipolar sum over the spin density: 18 s on 8 vCPUs (Intel Xeon).", "r²SCAN single point with force-theorem magnetic anisotropy, continued from the converged state, 3 runs (20 atoms, 196 k-points, spin-polarised): from 3.8 min to 20 min (5,292-point k-mesh for the non-self-consistent bands) on 8 vCPUs (Intel Xeon), summing to 37 min.", "Together these used 5.2 vCPU-hours."]}}